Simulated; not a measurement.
{"formula": "Zn(HSO4)2", "space_group": "P2_1/c", "property": "Bader charges", "method": {"name": "r²SCAN, with Bader's analysis of the density", "program": "our DFT code", "known_error": "In our tests on over 100 crystals, our DFT code's and VASP's mean charges of an element differed by 0.01 e in the median, and by about 0.3 e at most, in perchlorates, where our DFT code's match a calculation with all the electrons."}, "notes": ["Sites are numbered by element in the order of the structure's list, and are given only where an element's atoms differ by 0.05 e or more.", "A Bader charge is not an oxidation state: in a salt it's usually smaller, and in an alloy it also counts how the atoms share the space.", "Our own script averages the atoms' charges, and gives any maximum of the density on a bond between two like atoms of a non-metal or metalloid to those atoms.", "The remaining notes are on the crystal's structure and ground state.", "The gap in r²SCAN is typically 20 to 30% too narrow, by our tests."], "values": {"mean_charges_e": {"Zn": 1.52, "H": 0.67, "S": 4.09, "O": -1.38}, "charges_of_unlike_sites_e": {"O1": -1.39, "O2": -1.41, "O3": -1.31, "O4": -1.4}, "mean_basin_volumes_Å3": {"Zn": 8.6, "H": 1.6, "S": 3.5, "O": 15.6}}, "structure": {"cell": {"a": 4.888, "b": 8.324, "c": 8.061, "beta": 117.83}, "sites": [["Zn", "2a", 0, 0, 0], ["H", "4e", 0.4257, 0.018, 0.6481], ["S", "4e", 0.3296, 0.6785, 0.2778], ["O", "4e", 0.0664, 0.6278, 0.3027], ["O", "4e", 0.3029, 0.6522, 0.7208], ["O", "4e", 0.3175, 0.5869, 0.1063], ["O", "4e", 0.3737, 0.1469, 0.0585]], "relaxed_in": "r²SCAN", "starting_structure": "a calculated one from the Materials Project"}, "ground_state": {"method": "r²SCAN", "program": "our DFT code", "energy_above_hull_meV_per_atom": 0, "magnetic_order": "none"}, "run_times": {"this_property": ["Our DFT code, r²SCAN single point with Bader charges (26 atoms, 144 k-points): 21 s on 16 vCPUs (AMD EPYC)."]}}